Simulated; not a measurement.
{"material": "Ni(111) on Si₃N₄(10−10) (α-silicon nitride structure)", "family": "metal films on covalent crystals", "design": {"metal": "Ni(111)", "substrate": "alpha-Si3N4(10-10)"}, "interface": "Ni(111) on Si₃N₄(10−10) (α-silicon nitride structure)", "metal_structure": "fcc", "model": "A clean film on a clean face, at 0 K. It is strained to a common cell with at least six of its atoms to a layer, and never to a smaller one or a multiple of that, even where the two lattices match, so it usually meets the face at many different sites. The work of adhesion is the work to part them, or twice the metal's surface energy if that is less. The contact angle follows from it by the Young–Dupré equation.", "method": "r²SCAN+rVV10 with PAW at 450 eV, in the DFT code. The learned potential PET-MAD searched for the face's reconstruction and the film's placing, and DFT relaxed the lowest that it found, with the ceramic's lower half held and the film's outer layers rigid. There is no dipole correction. The search left different reconstructions on the slab's top and its underside. The ceramic's surface energy is that of a slab with the lower of those two reconstructions on both sides, by r²SCAN+rVV10, with its own PAW datasets and a smooth cutoff centred on 510 eV. Each material's crystal, the ceramic's surface energy, the metal's and an insulator's band edges were calculated once beforehand, and aren't among this design's timed runs. The crystals and edges are from the DFT code, and a surface energy whose method isn't given above is from the DFT code.", "check_against_measurements": {"summary": "This method failed its check. The work of adhesion was compared with published wetting, mostly read at second hand. Nearly all is of liquid drops, whose works were divided by 0.78, the median ratio of the liquids' measured tensions to the calculated surface energies. On 27 pairs, changes were 0.65 J/m² off, where 0.45 was allowed and predicting none gives 0.61, and the values were 0.7 J/m² too high on average, perhaps because the measured faces were oxidised. Changes of metal on one crystal were 0.44 off, against 0.70, and changes of crystal 0.92, against 0.36. The angle was not scored, and the height and the barrier are unchecked. Only six of the listed crystals were compared, and no film of Sb, Bi or a compound.", "properties": {}}, "warnings": ["The pair was screened for reactions by a potential with no spin, which can miss this metal's."], "caution": "Some of these results are doubtful; see the notes after them.", "work_of_adhesion_J_per_m2": null, "work_to_part_J_per_m2": null, "work_to_part_before_sides_relax_J_per_m2": null, "work_to_part_by_PET_MAD_J_per_m2": null, "given_back_as_sides_relax_J_per_m2": null, "contact_angle_degrees": null, "metal_surface_energy_J_per_m2": 2.47, "ceramic_surface_energy_mean_of_both_faces_J_per_m2": 2.9, "first_layer_above_highest_ceramic_atom_angstrom": 1.65, "first_layer_to_nearest_ceramic_atom": {"Ni–Si": {"least_angstrom": 2.1, "mean_angstrom": 2.63, "film_atoms": 24, "film_atoms_near_the_least": 9, "near_means_within_angstrom": 0.35}, "Ni–N": {"least_angstrom": 1.9, "mean_angstrom": 2.56, "film_atoms": 24, "film_atoms_near_the_least": 9, "near_means_within_angstrom": 0.35}}, "in_the_top_angstrom_of_a_cell_of_the_bare_face": "5 N and 3 Si, for the reconstruction under the film", "area_angstrom2": 130.4, "film_principal_strains": [0.0529, -0.0082], "angle_as_laid_between_film_shortest_in_plane_bond_and_face_shortest_repeat_degrees": 31.5, "k_mesh": [3, 2, 1], "electron_barrier_with_HSE06_edges_eV": null, "ceramic_HSE06_gap_on_its_mesh_eV": 6.14, "barrier_range_over_the_middle_atoms_eV": null, "barrier_definition": "The bulk's HSE06 conduction edge, lined up on the electrostatic potential at the slab's middle atoms, less the slab's r²SCAN+rVV10 Fermi level. The range is the span of those atoms' line-ups. That span is between single sites of a thin, relaxed slab, and isn't the mean's error. In 173 test designs the innermost atoms alone moved the mean by at most about 0.25 eV.", "bulk_HSE06_and_r2SCAN_edges_seconds_on_16_CPUs": 224, "crystals": ["Si₃N₄ is indexed in P31c, with a = 7.742 Å, c = 5.614 Å, as DFT relaxed it. It started from the Materials Project's entry mp-2245, which PET-MAD relaxed first."], "structure_relaxed_by_PET_MAD": {"cell_angstrom": [[-7.742, 0.0, 0.0], [0.0, -16.843, 0.0], [0.0, 0.0, 30.743]], "elements": ["Si", "Si", "Si", "Si", "Si", "Si", "N", "N", "N", "N", "N", "N", "N", "N", "N", "N", "N", "N", "N", "N", "N", "Si", "Si", "Si", "Si", "Si", "Si", "Si", "Si", "Si", "Si", "Si", "Si", "N", "N", "N", "N", "N", "N", "N", "N", "N", "N", "N", "N", "N", "N", "N", "N", "N", "N", "Si", "Si", "Si", "Si", "Si", "Si", "Si", "Si", "Si", "Si", "Si", "Si", "N", "N", "N", "N", "N", "N", "N", "N", "N", "N", "N", "N", "N", "N", "N", "Si", "Si", "Si", "Si", "Si", "Si", "Si", "Si", "Si", "Si", "Si", "Si", "N", "N", "N", "N", "N", "N", "N", "N", "N", "N", "N", "N", "N", "N", "N", "Si", "Si", "Si", "Si", "Si", "Si", "Si", "Si", "Si", "Si", "Si", "Si", "N", "N", "N", "N", "N", "N", "N", "N", "N", "N", "N", "N", "N", "N", "N", "N", "N", "N", "Si", "Si", "Si", "Si", "Si", "Si", "Si", "Si", "Si", "Si", "Si", "Si", "N", "N", "N", "N", "N", "N", "N", "N", "N", "N", "N", "N", "N", "N", "N", "Si", "Si", "Si", "Si", "Si", "Si", "Ni", "Ni", "Ni", "Ni", "Ni", "Ni", "Ni", "Ni", "Ni", "Ni", "Ni", "Ni", "Ni", "Ni", "Ni", "Ni", "Ni", "Ni", "Ni", "Ni", "Ni", "Ni", "Ni", "Ni", "Ni", "Ni", "Ni", "Ni", "Ni", "Ni", "Ni", "Ni", "Ni", "Ni", "Ni", "Ni", "Ni", "Ni", "Ni", "Ni", "Ni", "Ni", "Ni", "Ni", "Ni", "Ni", "Ni", "Ni", "Ni", "Ni", "Ni", "Ni", "Ni", "Ni", "Ni", "Ni", "Ni", "Ni", "Ni", "Ni", "Ni", "Ni", "Ni", "Ni", "Ni", "Ni", "Ni", "Ni", "Ni", "Ni", "Ni", "Ni", "Ni", "Ni", "Ni", "Ni", "Ni", "Ni", "Ni", "Ni", "Ni", "Ni", "Ni", "Ni", "Ni", "Ni", "Ni", "Ni", "Ni", "Ni", "Ni", "Ni", "Ni", "Ni", "Ni", "Ni"], "positions_angstrom": [[-2.397, -8.589, 6.534], [-2.397, -2.974, 6.534], [-2.397, -14.203, 6.534], [-4.316, -6.738, 6.71], [-4.316, -1.124, 6.71], [-4.316, -12.353, 6.71], [-6.486, -8.555, 5.5], [-6.486, -2.94, 5.5], [-6.486, -14.169, 5.5], [-5.366, -5.536, 5.989], [-5.366, -16.764, 5.989], [-5.366, -11.15, 5.989], [-3.924, -8.261, 5.928], [-3.924, -2.646, 5.928], [-3.924, -13.875, 5.928], [-1.309, -9.82, 6.053], [-1.309, -4.205, 6.053], [-1.309, -15.434, 6.053], [-1.311, -7.289, 6.152], [-1.311, -1.675, 6.152], [-1.311, -12.903, 6.152], [-0.106, -8.535, 6.346], [-0.106, -2.92, 6.346], [-0.106, -14.149, 6.346], [-1.415, -5.728, 6.854], [-1.415, -0.114, 6.854], [-1.415, -11.342, 6.854], [-6.213, -5.592, 7.577], [-6.213, -16.82, 7.577], [-6.213, -11.206, 7.577], [-5.227, -3.794, 6.013], [-5.227, -15.023, 6.013], [-5.227, -9.408, 6.013], [-3.04, -5.784, 7.486], [-3.04, -0.17, 7.486], [-3.04, -11.398, 7.486], [-5.354, -6.969, 8.086], [-5.354, -1.355, 8.086], [-5.354, -12.583, 8.086], [-0.1, -5.645, 8.052], [-0.1, -0.031, 8.052], [-0.1, -11.26, 8.052], [-7.652, -8.493, 8.14], [-7.652, -2.879, 8.14], [-7.652, -14.108, 8.14], [-5.274, -9.738, 8.033], [-5.274, -4.123, 8.033], [-5.274, -15.352, 8.033], [-2.644, -8.797, 8.268], [-2.644, -3.182, 8.268], [-2.644, -14.411, 8.268], [-3.626, -10.168, 8.594], [-3.626, -4.553, 8.594], [-3.626, -15.782, 8.594], [-6.079, -8.352, 8.725], [-6.079, -2.738, 8.725], [-6.079, -13.967, 8.725], [-1.23, -8.552, 9.21], [-1.23, -2.937, 9.21], [-1.23, -14.166, 9.21], [-0.337, -5.706, 9.775], [-0.337, -0.091, 9.775], [-0.337, -11.32, 9.775], [-1.194, -9.927, 10.279], [-1.194, -4.313, 10.279], [-1.194, -15.541, 10.279], [-1.208, -7.139, 10.213], [-1.208, -1.525, 10.213], [-1.208, -12.753, 10.213], [-3.872, -10.427, 10.279], [-3.872, -4.813, 10.279], [-3.872, -16.041, 10.279], [-6.017, -8.585, 10.432], [-6.017, -2.97, 10.432], [-6.017, -14.199, 10.432], [-6.566, -5.803, 10.652], [-6.566, -0.189, 10.652], [-6.566, -11.418, 10.652], [-5.442, -10.128, 10.974], [-5.442, -4.514, 10.974], [-5.442, -15.742, 10.974], [-2.522, -10.128, 11.358], [-2.522, -4.514, 11.358], [-2.522, -15.742, 11.358], [-6.393, -7.321, 11.523], [-6.393, -1.707, 11.523], [-6.393, -12.935, 11.523], [-1.594, -7.345, 11.894], [-1.592, -1.729, 11.896], [-1.586, -12.964, 11.899], [-2.738, -8.612, 12.201], [-2.736, -2.997, 12.193], [-2.73, -14.229, 12.211], [-2.231, -5.819, 12.447], [-2.221, -0.205, 12.464], [-2.213, -11.433, 12.444], [-7.756, -7.651, 12.539], [-7.758, -2.038, 12.547], [-7.747, -13.275, 12.543], [-5.074, -9.912, 12.651], [-5.07, -4.298, 12.655], [-5.052, -15.535, 12.669], [-5.117, -7.106, 12.681], [-5.11, -1.493, 12.684], [-5.11, -12.736, 12.688], [-4.207, -8.487, 13.139], [-4.197, -2.871, 13.138], [-4.186, -14.108, 13.179], [-5.183, -5.683, 13.653], [-5.163, -0.077, 13.678], [-5.176, -11.304, 13.645], [-2.272, -5.667, 14.163], [-2.257, -0.057, 14.19], [-2.257, -11.293, 14.164], [-7.554, -7.311, 14.218], [-7.57, -1.699, 14.233], [-7.541, -12.934, 14.226], [-6.742, -5.771, 14.377], [-6.738, -0.167, 14.367], [-6.738, -11.387, 14.362], [-1.456, -7.081, 14.736], [-1.465, -1.487, 14.792], [-1.438, -12.702, 14.743], [-3.879, -5.663, 14.791], [-3.853, -0.031, 14.831], [-3.867, -11.261, 14.755], [-3.942, -8.442, 14.872], [-3.942, -2.847, 14.866], [-3.908, -14.069, 14.934], [-1.452, -9.864, 14.676], [-1.468, -4.239, 14.663], [-1.449, -15.474, 14.698], [-6.757, -8.584, 15.105], [-6.778, -2.965, 15.127], [-6.746, -14.207, 15.129], [-7.566, -10.117, 15.169], [-7.59, -4.497, 15.168], [-7.56, -15.735, 15.176], [-2.272, -8.472, 15.367], [-2.297, -2.887, 15.443], [-2.227, -14.071, 15.461], [-5.283, -8.459, 16.022], [-5.279, -2.836, 16.006], [-5.275, -14.062, 16.068], [-4.154, -5.69, 16.486], [-4.066, -0.045, 16.555], [-4.096, -11.297, 16.46], [-5.081, -9.916, 17.007], [-5.185, -4.334, 16.954], [-5.142, -15.568, 17.049], [-5.342, -6.933, 16.929], [-5.243, -1.311, 16.869], [-5.314, -12.493, 16.847], [0.002, -10.699, 16.777], [-0.083, -5.144, 16.748], [-0.012, -16.423, 16.743], [-2.061, -8.694, 17.036], [-2.236, -3.243, 17.108], [-1.911, -14.304, 17.113], [-2.813, -5.954, 17.51], [-2.722, -0.158, 17.645], [-2.673, -11.472, 17.311], [-1.504, -10.257, 17.501], [-1.548, -4.729, 17.552], [-1.409, -15.86, 17.565], [-6.322, -11.18, 17.578], [-6.382, -5.561, 17.534], [-6.353, -0.067, 17.562], [-5.344, -7.382, 19.078], [-7.845, -7.479, 19.402], [-6.637, -9.566, 19.412], [-5.341, -11.711, 19.48], [-10.164, -7.577, 18.491], [-9.157, -9.531, 19.538], [-7.874, -11.674, 19.377], [-6.656, -13.746, 19.379], [-5.304, -15.762, 19.204], [-11.954, -9.551, 19.032], [-10.462, -11.651, 19.212], [-9.263, -13.814, 18.985], [-7.86, -15.872, 19.421], [-6.6, -18.042, 19.429], [-5.255, -20.293, 19.178], [-11.75, -13.732, 19.362], [-10.573, -15.929, 19.381], [-9.16, -17.984, 19.22], [-7.845, -20.116, 19.373], [-6.629, -5.391, 19.6], [-11.821, -18.054, 19.198], [-10.373, -20.035, 19.088], [-9.063, -5.416, 19.593], [-11.456, -5.493, 19.254], [-5.167, -5.989, 21.28], [-7.842, -6.029, 21.436], [-6.486, -8.046, 21.264], [-5.257, -10.174, 21.294], [-10.455, -6.017, 21.355], [-9.192, -8.045, 21.311], [-7.859, -10.195, 21.358], [-6.611, -12.313, 21.351], [-5.298, -14.398, 21.278], [-11.698, -8.089, 21.078], [-10.521, -10.2, 21.276], [-9.215, -12.316, 21.238], [-7.929, -14.384, 21.268], [-6.54, -16.518, 21.307], [-5.235, -18.666, 21.247], [-11.701, -12.316, 21.308], [-10.445, -14.431, 21.245], [-9.181, -16.526, 21.307], [-7.93, -18.599, 21.284], [-6.544, -20.677, 21.318], [-11.8, -16.536, 21.289], [-10.475, -18.613, 21.212], [-9.18, -20.691, 21.313], [-11.685, -20.732, 21.186], [-5.283, -4.519, 23.241], [-7.863, -4.519, 23.241], [-6.573, -6.624, 23.241], [-5.283, -8.729, 23.241], [-10.444, -4.519, 23.241], [-9.154, -6.624, 23.241], [-7.863, -8.729, 23.241], [-6.573, -10.835, 23.241], [-5.283, -12.94, 23.241], [-11.734, -6.624, 23.241], [-10.444, -8.729, 23.241], [-9.154, -10.835, 23.241], [-7.863, -12.94, 23.241], [-6.573, -15.045, 23.241], [-5.283, -17.151, 23.241], [-11.734, -10.835, 23.241], [-10.444, -12.94, 23.241], [-9.154, -15.045, 23.241], [-7.863, -17.151, 23.241], [-6.573, -19.256, 23.241], [-11.734, -15.045, 23.241], [-10.444, -17.151, 23.241], [-9.154, -19.256, 23.241], [-11.734, -19.256, 23.241], [-5.283, -7.326, 25.242], [-7.863, -7.326, 25.242], [-6.573, -9.431, 25.242], [-5.283, -11.536, 25.242], [-10.444, -7.326, 25.242], [-9.154, -9.431, 25.242], [-7.863, -11.536, 25.242], [-6.573, -13.642, 25.242], [-5.283, -15.747, 25.242], [-11.734, -9.431, 25.242], [-10.444, -11.536, 25.242], [-9.154, -13.642, 25.242], [-7.863, -15.747, 25.242], [-6.573, -17.852, 25.242], [-5.283, -19.958, 25.242], [-11.734, -13.642, 25.242], [-10.444, -15.747, 25.242], [-9.154, -17.852, 25.242], [-7.863, -19.958, 25.242], [-6.573, -5.22, 25.242], [-11.734, -17.852, 25.242], [-10.444, -19.958, 25.242], [-9.154, -5.22, 25.242], [-11.734, -5.22, 25.242]]}, "structure_relaxed_by_DFT": {"cell_angstrom": [[-7.742, 0.0, 0.0], [0.0, -16.843, 0.0], [0.0, 0.0, 30.743]], "elements": ["Si", "Si", "Si", "Si", "Si", "Si", "N", "N", "N", "N", "N", "N", "N", "N", "N", "N", "N", "N", "N", "N", "N", "Si", "Si", "Si", "Si", "Si", "Si", "Si", "Si", "Si", "Si", "Si", "Si", "N", "N", "N", "N", "N", "N", "N", "N", "N", "N", "N", "N", "N", "N", "N", "N", "N", "N", "Si", "Si", "Si", "Si", "Si", "Si", "Si", "Si", "Si", "Si", "Si", "Si", "N", "N", "N", "N", "N", "N", "N", "N", "N", "N", "N", "N", "N", "N", "N", "Si", "Si", "Si", "Si", "Si", "Si", "Si", "Si", "Si", "Si", "Si", "Si", "N", "N", "N", "N", "N", "N", "N", "N", "N", "N", "N", "N", "N", "N", "N", "Si", "Si", "Si", "Si", "Si", "Si", "Si", "Si", "Si", "Si", "Si", "Si", "N", "N", "N", "N", "N", "N", "N", "N", "N", "N", "N", "N", "N", "N", "N", "N", "N", "N", "Si", "Si", "Si", "Si", "Si", "Si", "Si", "Si", "Si", "Si", "Si", "Si", "N", "N", "N", "N", "N", "N", "N", "N", "N", "N", "N", "N", "N", "N", "N", "Si", "Si", "Si", "Si", "Si", "Si", "Ni", "Ni", "Ni", "Ni", "Ni", "Ni", "Ni", "Ni", "Ni", "Ni", "Ni", "Ni", "Ni", "Ni", "Ni", "Ni", "Ni", "Ni", "Ni", "Ni", "Ni", "Ni", "Ni", "Ni", "Ni", "Ni", "Ni", "Ni", "Ni", "Ni", "Ni", "Ni", "Ni", "Ni", "Ni", "Ni", "Ni", "Ni", "Ni", "Ni", "Ni", "Ni", "Ni", "Ni", "Ni", "Ni", "Ni", "Ni", "Ni", "Ni", "Ni", "Ni", "Ni", "Ni", "Ni", "Ni", "Ni", "Ni", "Ni", "Ni", "Ni", "Ni", "Ni", "Ni", "Ni", "Ni", "Ni", "Ni", "Ni", "Ni", "Ni", "Ni", "Ni", "Ni", "Ni", "Ni", "Ni", "Ni", "Ni", "Ni", "Ni", "Ni", "Ni", "Ni", "Ni", "Ni", "Ni", "Ni", "Ni", "Ni", "Ni", "Ni", "Ni", "Ni", "Ni", "Ni"], "positions_angstrom": [[-2.397, -8.589, 6.534], [-2.397, -2.974, 6.534], [-2.397, -14.203, 6.534], [-4.316, -6.738, 6.71], [-4.316, -1.124, 6.71], [-4.316, -12.353, 6.71], [-6.486, -8.555, 5.5], [-6.486, -2.94, 5.5], [-6.486, -14.169, 5.5], [-5.366, -5.536, 5.989], [-5.366, -16.764, 5.989], [-5.366, -11.15, 5.989], [-3.924, -8.261, 5.928], [-3.924, -2.646, 5.928], [-3.924, -13.875, 5.928], [-1.309, -9.82, 6.053], [-1.309, -4.205, 6.053], [-1.309, -15.434, 6.053], [-1.311, -7.289, 6.152], [-1.311, -1.675, 6.152], [-1.311, -12.903, 6.152], [-0.106, -8.535, 6.346], [-0.106, -2.92, 6.346], [-0.106, -14.149, 6.346], [-1.415, -5.728, 6.854], [-1.415, -0.114, 6.854], [-1.415, -11.342, 6.854], [-6.213, -5.592, 7.577], [-6.213, -16.82, 7.577], [-6.213, -11.206, 7.577], [-5.227, -3.794, 6.013], [-5.227, -15.023, 6.013], [-5.227, -9.408, 6.013], [-3.04, -5.784, 7.486], [-3.04, -0.17, 7.486], [-3.04, -11.398, 7.486], [-5.354, -6.969, 8.086], [-5.354, -1.355, 8.086], [-5.354, -12.583, 8.086], [-0.1, -5.645, 8.052], [-0.1, -0.031, 8.052], [-0.1, -11.26, 8.052], [-7.652, -8.493, 8.14], [-7.652, -2.879, 8.14], [-7.652, -14.108, 8.14], [-5.274, -9.738, 8.033], [-5.274, -4.123, 8.033], [-5.274, -15.352, 8.033], [-2.644, -8.797, 8.268], [-2.644, -3.182, 8.268], [-2.644, -14.411, 8.268], [-3.626, -10.168, 8.594], [-3.626, -4.553, 8.594], [-3.626, -15.782, 8.594], [-6.079, -8.352, 8.725], [-6.079, -2.738, 8.725], [-6.079, -13.967, 8.725], [-1.23, -8.552, 9.21], [-1.23, -2.937, 9.21], [-1.23, -14.166, 9.21], [-0.337, -5.706, 9.775], [-0.337, -0.091, 9.775], [-0.337, -11.32, 9.775], [-1.194, -9.927, 10.279], [-1.194, -4.313, 10.279], [-1.194, -15.541, 10.279], [-1.208, -7.139, 10.213], [-1.208, -1.525, 10.213], [-1.208, -12.753, 10.213], [-3.872, -10.427, 10.279], [-3.872, -4.813, 10.279], [-3.872, -16.041, 10.279], [-6.017, -8.585, 10.432], [-6.017, -2.97, 10.432], [-6.017, -14.199, 10.432], [-6.566, -5.803, 10.652], [-6.566, -0.189, 10.652], [-6.566, -11.418, 10.652], [-5.442, -10.128, 10.974], [-5.442, -4.514, 10.974], [-5.442, -15.742, 10.974], [-2.522, -10.128, 11.358], [-2.522, -4.514, 11.358], [-2.522, -15.742, 11.358], [-6.393, -7.321, 11.523], [-6.393, -1.707, 11.523], [-6.393, -12.935, 11.523], [-1.597, -7.346, 11.893], [-1.596, -1.731, 11.893], [-1.59, -12.963, 11.897], [-2.739, -8.614, 12.201], [-2.738, -2.998, 12.191], [-2.734, -14.229, 12.207], [-2.238, -5.823, 12.446], [-2.231, -0.208, 12.456], [-2.22, -11.434, 12.445], [-7.759, -7.645, 12.537], [-7.761, -2.032, 12.541], [-7.752, -13.266, 12.542], [-5.077, -9.916, 12.652], [-5.072, -4.303, 12.653], [-5.058, -15.538, 12.664], [-5.118, -7.111, 12.679], [-5.112, -1.496, 12.682], [-5.114, -12.738, 12.688], [-4.207, -8.492, 13.14], [-4.199, -2.876, 13.134], [-4.19, -14.111, 13.169], [-5.191, -5.689, 13.648], [-5.173, -0.081, 13.669], [-5.183, -11.308, 13.645], [-2.279, -5.675, 14.163], [-2.265, -0.061, 14.179], [-2.263, -11.296, 14.165], [-7.564, -7.313, 14.217], [-7.578, -1.699, 14.224], [-7.554, -12.933, 14.225], [-6.75, -5.774, 14.371], [-6.748, -0.165, 14.359], [-6.744, -11.39, 14.368], [-1.464, -7.088, 14.739], [-1.473, -1.487, 14.777], [-1.449, -12.706, 14.749], [-3.887, -5.673, 14.783], [-3.862, -0.037, 14.816], [-3.872, -11.271, 14.754], [-3.948, -8.449, 14.876], [-3.948, -2.85, 14.862], [-3.923, -14.078, 14.922], [-1.465, -9.863, 14.677], [-1.483, -4.241, 14.656], [-1.465, -15.471, 14.677], [-6.771, -8.585, 15.106], [-6.791, -2.97, 15.111], [-6.763, -14.209, 15.126], [-7.58, -10.116, 15.161], [-7.604, -4.498, 15.149], [-7.582, -15.734, 15.152], [-2.277, -8.473, 15.385], [-2.298, -2.883, 15.439], [-2.242, -14.08, 15.457], [-5.294, -8.468, 16.022], [-5.294, -2.849, 15.991], [-5.288, -14.077, 16.051], [-4.166, -5.696, 16.478], [-4.089, -0.06, 16.534], [-4.106, -11.309, 16.457], [-5.117, -9.943, 16.97], [-5.209, -4.348, 16.918], [-5.172, -15.588, 17.024], [-5.348, -6.945, 16.935], [-5.278, -1.315, 16.834], [-5.317, -12.518, 16.856], [-0.02, -10.7, 16.77], [-0.102, -5.141, 16.727], [-0.049, -16.425, 16.716], [-2.096, -8.704, 17.061], [-2.214, -3.201, 17.112], [-1.957, -14.327, 17.117], [-2.843, -5.908, 17.524], [-2.773, -0.169, 17.66], [-2.705, -11.467, 17.352], [-1.522, -10.266, 17.511], [-1.57, -4.715, 17.523], [-1.446, -15.882, 17.561], [-6.338, -11.19, 17.557], [-6.41, -5.565, 17.525], [-6.388, -0.074, 17.524], [-5.335, -7.379, 19.13], [-7.834, -7.442, 19.391], [-6.597, -9.534, 19.427], [-5.336, -11.694, 19.493], [-10.17, -7.562, 18.546], [-9.107, -9.53, 19.562], [-7.844, -11.637, 19.413], [-6.653, -13.721, 19.396], [-5.321, -15.774, 19.249], [-11.853, -9.544, 19.127], [-10.474, -11.617, 19.277], [-9.241, -13.786, 19.014], [-7.852, -15.86, 19.428], [-6.588, -17.987, 19.446], [-5.265, -20.185, 19.246], [-11.756, -13.723, 19.347], [-10.54, -15.885, 19.426], [-9.132, -17.972, 19.263], [-7.831, -20.085, 19.389], [-6.608, -5.361, 19.61], [-11.73, -17.999, 19.246], [-10.367, -20.038, 19.138], [-9.054, -5.376, 19.581], [-11.501, -5.463, 19.323], [-5.185, -5.981, 21.328], [-7.846, -6.027, 21.452], [-6.504, -8.057, 21.298], [-5.249, -10.168, 21.337], [-10.44, -6.006, 21.379], [-9.164, -8.045, 21.341], [-7.83, -10.19, 21.396], [-6.602, -12.303, 21.385], [-5.283, -14.387, 21.307], [-11.693, -8.057, 21.144], [-10.498, -10.178, 21.312], [-9.182, -12.299, 21.277], [-7.908, -14.388, 21.304], [-6.544, -16.511, 21.343], [-5.21, -18.65, 21.264], [-11.694, -12.299, 21.337], [-10.444, -14.393, 21.28], [-9.165, -16.506, 21.354], [-7.91, -18.602, 21.322], [-6.553, -20.676, 21.364], [-11.779, -16.525, 21.329], [-10.454, -18.604, 21.258], [-9.166, -20.693, 21.347], [-11.68, -20.73, 21.235], [-5.279, -4.531, 23.292], [-7.86, -4.531, 23.292], [-6.569, -6.636, 23.292], [-5.279, -8.741, 23.292], [-10.44, -4.531, 23.292], [-9.15, -6.636, 23.292], [-7.86, -8.741, 23.292], [-6.569, -10.847, 23.292], [-5.279, -12.952, 23.292], [-11.73, -6.636, 23.292], [-10.44, -8.741, 23.292], [-9.15, -10.847, 23.292], [-7.86, -12.952, 23.292], [-6.569, -15.057, 23.292], [-5.279, -17.163, 23.292], [-11.73, -10.847, 23.292], [-10.44, -12.952, 23.292], [-9.15, -15.057, 23.292], [-7.86, -17.163, 23.292], [-6.569, -19.268, 23.292], [-11.73, -15.057, 23.292], [-10.44, -17.163, 23.292], [-9.15, -19.268, 23.292], [-11.73, -19.268, 23.292], [-5.279, -7.338, 25.293], [-7.86, -7.338, 25.293], [-6.569, -9.443, 25.293], [-5.279, -11.548, 25.293], [-10.44, -7.338, 25.293], [-9.15, -9.443, 25.293], [-7.86, -11.548, 25.293], [-6.569, -13.654, 25.293], [-5.279, -15.759, 25.293], [-11.731, -9.443, 25.293], [-10.44, -11.548, 25.293], [-9.15, -13.654, 25.293], [-7.86, -15.759, 25.293], [-6.569, -17.864, 25.293], [-5.279, -19.97, 25.293], [-11.731, -13.654, 25.293], [-10.44, -15.759, 25.293], [-9.15, -17.864, 25.293], [-7.86, -19.97, 25.293], [-6.569, -5.232, 25.293], [-11.731, -17.864, 25.293], [-10.44, -19.97, 25.293], [-9.15, -5.232, 25.293], [-11.731, -5.232, 25.293]]}, "notes_on_the_results": {"warnings": ["The film wasn't laid on the reconstruction whose surface energy is given, but on a costlier one. On the lower one its height, its structure and any barrier could differ a good deal."], "why_null": "Values of work_of_adhesion_J_per_m2, work_to_part_J_per_m2, work_to_part_before_sides_relax_J_per_m2, work_to_part_by_PET_MAD_J_per_m2, given_back_as_sides_relax_J_per_m2, contact_angle_degrees, electron_barrier_with_HSE06_edges_eV and barrier_range_over_the_middle_atoms_eV that aren't known to be sound are left out."}, "run_times": ["search of a film's placings with PET-MAD (264 atoms): 383 s on 16 vCPUs (AMD EPYC).", "r²SCAN+rVV10 relaxation of a slab (264 atoms): 724 s on 60 vCPUs (AMD EPYC).", "r²SCAN+rVV10 relaxation of a slab, 4 runs (96 to 168 atoms): 162 to 3,127 s each on 16 vCPUs (AMD EPYC, Intel Xeon).", "r²SCAN+rVV10 levels of a slab (264 atoms): 549 s on 60 vCPUs (AMD EPYC)."]}